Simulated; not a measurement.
{"formula": "PdPuI6", "space_group": "C2/m", "property": "band gap", "method": {"name": "HSE06, without phonons or spin–orbit coupling", "program": "dft", "known_error": "We have no test on such magnets, and in our tests on four magnetic dioxides of actinides HSE06 missed the measured gap by 0.3 eV on average."}, "notes": ["Whether the gap is direct is judged in the zone of the magnetic cell, which is twice as large as the crystal's primitive cell and folds its bands.", "Spin–orbit coupling, which is left out, splits a partly filled f shell, and may change this gap markedly.", "The remaining notes are on the crystal's structure and ground state.", "A partly filled 5f shell has several states in r²SCAN, and a calculation can end in one that is up to 0.1 eV per atom above the lowest, with another gap and another ranking of the magnetic orders.", "r²SCAN puts the filled 5f levels of plutonium too high and the empty ones too low, so the real gap may be much wider than r²SCAN's, as it was by 1.5 to 2 eV in our tests of three dioxides.", "r²SCAN+rVV10 can choose the wrong magnetic order, or give one to a crystal that really has none."], "caution": "The crystal's structure or ground state is in some doubt; see the notes after the results.", "structure": {"cell": {"a": 7.485, "b": 11.98, "c": 7.524, "beta": 112.67}, "sites": [["Pd", "2a", 0, 0, 0], ["Pu", "2d", 0, 0.5, 0.5], ["I", "4i", 0.2712, 0, 0.7394], ["I", "8j", 0.2104, 0.1624, 0.2243]], "relaxed_in": "r²SCAN+rVV10", "starting_structure": "a guess, made by putting other elements into a known structure and scaling its cell"}, "values": {"band_gap_eV": 0.79, "gap_type": "indirect", "least_direct_gap_eV": 0.85, "band_gap_with_spin_orbit_eV": null}, "ground_state": {"method": "r²SCAN+rVV10", "program": "dft", "energy_above_hull_meV_per_atom": 64, "band_gap_eV": 0.49, "band_gap_with_spin_orbit_eV": 0.49, "magnetic_order": "antiferromagnetic"}, "notes_on_the_results": {"notes": ["HSE06 with spin–orbit coupling isn't set up here for magnets. The change that the coupling makes in r²SCAN+rVV10 would leave a gap of 0.79 eV, but what it does to this partly filled shell there needn't hold in HSE06.", "The remaining notes are on the crystal's structure and ground state.", "The crystal's relaxation moved far from the starting structure.", "Started from a learned potential's guess instead, DFT relaxes the crystal into another form, with space group C2/m and 39.11 Å³ per atom, which is 5 meV per atom lower.", "The ground state's moments on plutonium are the spins alone, without the orbital moments that spin–orbit coupling brings. The real moments on plutonium, and their order, may be quite different, or they may vanish.", "The ground state's band edges weren't searched for again with spin–orbit coupling, so its gap with that may be too wide."]}, "run_times": {"this_property": ["HSE06 single point with band energies (16 atoms, 12 k-points, bands at 7 k-points, spin-polarised): 15 min on 16 vCPUs (AMD EPYC).", "HSE06 single point with band energies (16 atoms, 12 k-points, bands at 7 k-points, spin-polarised): 12 min on 32 vCPUs (Intel Xeon).", "PBEsol+U single point, 2 runs (16 atoms, 4 k-points, spin-polarised): 64 s to 3.4 min each on 4 vCPUs (Intel Xeon).", "PBEsol+U search for the lowest filling of the orbitals (16 atoms, 4 k-points, spin-polarised, light settings): 10 min on 4 vCPUs (Intel Xeon).", "Together these used 12 vCPU-hours."]}}